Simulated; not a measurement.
{"material": "F-43m NiMnSb(111) on P6/mmm YCu₅(0001)", "family": "joints between two conductors", "design": {"substrate": "YCu5", "film": "NiMnSb", "fit": 1}, "method": "One abrupt interface between two stoichiometric slabs in vacuum, at 0 K, with the film strained to the substrate. Indices are on the axes of each space group's standard setting. Each crystal was relaxed beforehand in r²SCAN+rVV10 in VASP. The learned potential PET-MAD ranked its faces and endings, and with D3 chose the arrangement, and but for magnetic metals and some other magnets set the film's thinning and inner displacements and each slab's far face, which DFT holds as they are. r²SCAN+rVV10 in our DFT code (PAW, 480 eV, dipole correction) relaxed up to 6 Å on each side of the interface, and the same atoms of each slab alone, for up to three pairs of endings. The values are those of the pair with the highest work of separation less the cost of its two cuts, which is the potential's less what the bare slabs gain in DFT.", "check_against_measurements": {"summary": "The works were compared with published values for 30 pairs. The 6 pairs of solid elements, whose values rest on estimated surface energies, were 0.27 J/m² off (root mean square), but the 24 of a metal on a carbide, nitride or boride, mostly measured as liquid drops and then raised by 28% (the median by which the solid metals' calculated surface energies exceed their liquids' measured surface tensions), were 1.3 J/m² too high on average, and their differences hardly beat predicting none (1.15 against 1.26 J/m²). The work functions of 41 faces, nearly all of elements, were 0.31 eV off, and 0.11 eV too low on average. Works between other compounds, and the distance, are unchecked. About a fifth of the library was added after this comparison: most of its magnets, ordered alloys and semimetals, every crystal of over 24 atoms, and those with Pr, Nd or a noble gas.", "properties": {"work of separation": {"bar": "missed, with an error in a change of 1.18 J/m², against a bar of 0.45 and 1.44 for predicting no change", "least_change_taken_as_resolved": "1.45 J/m²"}, "contact potential": {"bar": "missed, with an error in a change of 0.41 eV, against a bar of 0.30 and 0.82 for predicting no change", "least_change_taken_as_resolved": "0.45 eV"}}}, "warnings": ["r²SCAN often makes a magnetic metal's moments too large, as it may NiMnSb's.", "Nothing tests how far the two crystals would react in time, or whether this interface could be grown. Other faces, endings or oxygen contents can give very different values."], "substrate": {"formula": "YCu5", "space_group": "P6/mmm", "lattice_lengths_A": [4.995, 4.995, 4.01], "face": "(0001)", "cells_in_the_ending": 1, "outer_planes_before_relaxing": "YCu₂, Cu₃ at 2.0 Å", "on_the_relaxed_bare_face": "each element's outermost atom lies at a depth of 0.0 Å for Cu and 0.2 Å for Y", "bare_work_function_eV": 4.16}, "film": {"formula": "NiMnSb", "space_group": "F-43m", "lattice_lengths_A": [5.867, 5.867, 5.867], "face": "(111)", "cells_in_the_ending": 1, "outer_planes_before_relaxing": "Mn, Ni at 0.8 Å, Sb at 1.7 Å", "on_the_relaxed_bare_face": "each element's outermost atom lies at a depth of 0.0 Å for Mn, 0.6 Å for Ni and 1.2 Å for Sb", "note": "The lattice lengths are the unstrained crystal's, and the bare levels the strained film's.", "bare_work_function_eV": 3.41}, "fit": "4 cells of NiMnSb(111) on 3 of YCu₅(0001), with [10-1] along [1-100], in 64.8 Å² and 102 atoms; the film is strained by +4.3% and +4.3% in the plane and −4.7% along its normal", "values": {"work_of_separation_J_per_m2": 2.65, "shortest_distance_across_A": 2.55, "contact_potential_eV": -0.75}, "standard_errors": {"work_of_separation_J_per_m2": 0.04, "contact_potential_eV": 0.24, "shortest_distance_across_A": 0.08}, "definitions": {"work_of_separation_J_per_m2": "The energy to part the interface into two relaxed slabs, with the film still strained.", "shortest_distance_across_A": "The shortest distance between an atom of the substrate and one of the film.", "contact_potential_eV": "The film's work function less the substrate's, on the bare faces that join.", "standard_errors": "Rough allowances for tied endings, a field in a slab, charge in r²SCAN's bands or a semimetal's gap on the k-mesh. They aren't statistical, and leave out the method's own error."}, "search": ["the learned potential PET-MAD, with D3's dispersion, relaxed 32 placings of 2 pairs of endings, and has a work of separation of 3.39 J/m² for this one", "YCu₅ ends, before relaxing and in one cell of its face, in YCu₂, Cu₃ at 2.0 Å", "NiMnSb ends, before relaxing and in one cell of its face, in Mn, Ni at 0.8 Å, Sb at 1.7 Å", "the potential has no spin, and was given Ti in place of Mn", "in the search, magnetic NiMnSb kept its bulk's structure throughout"], "other_endings": ["in the same DFT with YCu₅ ending in Cu₃, YCu₂ at 2.0 Å, which ranks 0.07 J/m² behind: contact potential −1.23 eV and work of separation 2.58 J/m², with a bare work function of 4.64 eV for YCu₅ and Mn–Cu nearest across (its joined cell's furthest atom, of Mn, moved 0.38 Å)", "another pair of endings ties with the first, in this ranking or in the potential's alone, so its values could have come first"], "bonding": "shortest distance across 2.55 Å (Ni–Cu, the film's atom first); contacts within 1.17 times their covalent radii and 0.7 Å of both atoms' shortest: Ni–Cu 9.3 per nm² at 2.55–2.56 Å, Mn–Cu 18.5 per nm² at 2.56–3.05 Å, Ni–Y 1.5 per nm² at 2.77 Å, Mn–Y 6.2 per nm² at 2.85–3.23 Å, Sb–Y 1.5 per nm² at 3.23 Å", "magnetism": ["bulk NiMnSb is ferromagnetic, with 3.9 µB on Mn and 4.0 µB for each formula unit, which came lowest from 9 collinear starts in VASP's r²SCAN before it was relaxed, by 77 meV for each magnetic atom; longer and non-collinear orders weren't tried, and the real crystal's may differ", "in our DFT code's spheres, which differ from VASP's, its magnetic atoms nearest the interface have 3.8 to 3.9 µB on Mn, against 4.2 µB on Mn at the bare face; inside the slab they have 3.9 µB on Mn", "with spins started as in the bulk, the joined cell has 65.7 µB, and its parts 70.2"], "moments_of_the_structures_atoms_bohr_magnetons": [0.0, 0.0, -0.0, 0.0, 0.0, 0.0, -0.0, -0.0, 0.01, 0.0, 0.0, 0.0, -0.01, -0.01, -0.02, -0.06, 0.02, 0.02, -0.0, -0.0, 0.0, -0.0, 0.0, 0.0, 0.01, 0.01, -0.0, -0.01, 0.0, 0.0, -0.02, -0.02, -0.0, -0.07, 0.02, 0.02, 0.0, 0.0, 0.0, -0.0, 0.0, 0.0, -0.0, -0.0, -0.0, 0.0, 0.0, 0.0, -0.0, -0.0, -0.01, -0.02, 0.02, 0.02, -0.11, 0.11, 3.8, -0.04, 0.24, 3.87, -0.04, 0.23, 4.04, -0.04, 0.35, 3.92, -0.11, 0.11, 3.81, -0.04, 0.25, 3.87, -0.04, 0.23, 3.95, -0.04, 0.38, 3.79, -0.11, 0.11, 3.8, -0.04, 0.24, 3.87, -0.04, 0.23, 4.04, -0.04, 0.35, 3.79, -0.1, 0.11, 3.8, -0.04, 0.24, 3.89, -0.04, 0.2, 4.04, -0.03, 0.35, 3.79], "structure": {"cell_A": [[0.0, 8.651, 0.0], [-7.492, -4.326, 0.0], [0.0, 0.0, 38.4]], "symbols": "Cu Cu Cu Y Cu Cu Cu Cu Cu Y Cu Cu Cu Cu Cu Y Cu Cu Cu Cu Cu Y Cu Cu Cu Cu Cu Y Cu Cu Cu Cu Cu Y Cu Cu Cu Cu Cu Y Cu Cu Cu Cu Cu Y Cu Cu Cu Cu Cu Y Cu Cu Sb Ni Mn Sb Ni Mn Sb Ni Mn Sb Ni Mn Sb Ni Mn Sb Ni Mn Sb Ni Mn Sb Ni Mn Sb Ni Mn Sb Ni Mn Sb Ni Mn Sb Ni Mn Sb Ni Mn Sb Ni Mn Sb Ni Mn Sb Ni Mn", "substrate_atoms": 54, "positions_from_the_learned_potential_A": [[-1.25, 2.16, 7.66], [-5.0, 4.33, 7.66], [-3.75, 2.16, 7.66], [-5.0, -0.0, 9.54], [-4.99, 2.88, 9.61], [-2.5, 1.44, 9.61], [-1.25, 2.16, 11.59], [-5.0, 4.33, 11.59], [-3.75, 2.16, 11.59], [-4.99, 0.0, 13.51], [-5.02, 2.88, 13.62], [-2.48, 1.42, 13.63], [-1.18, 2.05, 15.58], [-5.12, 4.33, 15.57], [-3.81, 2.04, 15.54], [-4.99, 0.0, 17.41], [-4.66, 3.04, 17.73], [-2.53, 1.82, 17.74], [-3.75, -2.16, 7.66], [-0.0, 4.33, 7.66], [-6.25, -2.16, 7.66], [-0.0, -0.0, 9.54], [-7.49, -1.44, 9.61], [-5.0, -2.88, 9.61], [-3.75, 6.49, 11.59], [-0.0, 4.33, 11.59], [-6.24, -2.16, 11.59], [-7.49, -4.32, 13.48], [-7.49, -1.46, 13.62], [-5.01, -2.88, 13.62], [-3.82, -2.03, 15.54], [-7.33, 0.0, 15.55], [-6.23, -2.15, 15.8], [-7.48, 4.33, 17.29], [-0.29, 3.09, 17.74], [-4.66, 5.62, 17.73], [-6.25, 2.16, 7.66], [-2.5, 0.0, 7.66], [-1.25, 6.49, 7.66], [-2.5, 4.33, 9.54], [-2.5, -1.44, 9.61], [-0.0, 5.77, 9.61], [-6.24, 2.16, 11.59], [-2.5, -0.0, 11.59], [-1.25, 6.49, 11.59], [-2.5, 4.32, 13.17], [-2.48, -1.42, 13.63], [-7.49, 1.46, 13.63], [-6.23, 2.15, 15.8], [-2.51, 0.0, 15.81], [-1.18, 6.61, 15.58], [-2.49, 4.33, 16.4], [-2.53, 6.84, 17.75], [-0.29, 5.56, 17.75], [-1.23, 6.49, 30.74], [-7.47, 0.0, 29.93], [-2.47, 0.0, 29.12], [-7.47, 0.0, 27.51], [-2.47, 0.0, 26.7], [-1.23, 6.49, 25.9], [-2.47, 4.33, 24.28], [-1.23, 6.49, 23.48], [-7.47, 0.0, 22.67], [-1.23, 6.49, 21.06], [-7.47, 0.0, 20.25], [-2.47, 4.33, 19.44], [-1.23, 2.17, 30.74], [-7.47, 4.33, 29.93], [-2.47, 4.33, 29.12], [-7.47, 4.33, 27.51], [-2.47, 4.33, 26.7], [-1.23, 2.17, 25.9], [-2.47, 0.0, 24.28], [-1.23, 2.17, 23.48], [-7.47, 4.33, 22.67], [-1.23, 2.17, 21.06], [-7.47, 4.33, 20.25], [-2.47, 0.0, 19.44], [-4.97, 4.33, 30.74], [-3.72, 2.17, 29.93], [-6.22, -2.16, 29.12], [-3.72, 2.17, 27.51], [-6.22, -2.16, 26.7], [-4.97, 4.33, 25.9], [-6.22, 2.17, 24.28], [-4.97, 4.33, 23.48], [-3.72, 2.17, 22.67], [-4.97, 4.33, 21.06], [-3.72, 2.17, 20.25], [-6.22, 2.17, 19.44], [-4.97, 0.0, 30.74], [-3.72, 6.49, 29.93], [-6.22, 2.17, 29.12], [-3.72, 6.49, 27.51], [-6.22, 2.17, 26.7], [-4.97, 0.0, 25.9], [-6.22, -2.16, 24.28], [-4.97, 0.0, 23.48], [-3.72, 6.49, 22.67], [-4.97, 0.0, 21.06], [-3.72, 6.49, 20.25], [-6.22, -2.16, 19.44]], "relaxed_positions_A": [[-1.25, 2.16, 7.66], [-5.0, 4.33, 7.66], [-3.75, 2.16, 7.66], [-5.0, -0.0, 9.54], [-4.99, 2.88, 9.61], [-2.5, 1.44, 9.61], [-1.25, 2.16, 11.59], [-5.0, 4.33, 11.59], [-3.75, 2.16, 11.59], [-5.0, -0.01, 13.58], [-5.02, 2.89, 13.64], [-2.48, 1.43, 13.64], [-1.18, 2.05, 15.63], [-5.12, 4.32, 15.63], [-3.81, 2.04, 15.58], [-4.99, -0.0, 17.68], [-4.72, 3.01, 17.75], [-2.51, 1.74, 17.75], [-3.75, -2.16, 7.66], [-0.0, 4.33, 7.66], [-6.25, -2.16, 7.66], [-0.0, -0.0, 9.54], [-7.49, -1.44, 9.61], [-5.0, -2.88, 9.61], [-3.75, 6.49, 11.59], [-0.0, 4.33, 11.59], [-6.24, -2.16, 11.59], [-7.49, -4.32, 13.51], [-7.5, -1.45, 13.65], [-5.0, -2.89, 13.64], [-3.82, -2.04, 15.59], [-7.34, -0.0, 15.59], [-6.23, -2.14, 15.81], [-7.48, 4.33, 17.45], [-0.24, 3.05, 17.76], [-4.72, 5.63, 17.76], [-6.25, 2.16, 7.66], [-2.5, 0.0, 7.66], [-1.25, 6.49, 7.66], [-2.5, 4.33, 9.54], [-2.5, -1.44, 9.61], [-0.0, 5.77, 9.61], [-6.24, 2.16, 11.59], [-2.5, -0.0, 11.59], [-1.25, 6.49, 11.59], [-2.5, 4.32, 13.2], [-2.48, -1.43, 13.64], [-7.49, 1.46, 13.64], [-6.23, 2.14, 15.81], [-2.52, -0.0, 15.81], [-1.18, 6.6, 15.62], [-2.49, 4.32, 16.48], [-2.51, 6.92, 17.75], [-0.23, 5.61, 17.75], [-1.23, 6.49, 30.7], [-7.47, 0.01, 29.9], [-2.48, 0.01, 29.09], [-7.47, 0.01, 27.48], [-2.48, 0.01, 26.67], [-1.23, 6.49, 25.86], [-2.48, 4.33, 24.25], [-1.23, 6.49, 23.42], [-7.48, -0.0, 22.61], [-1.25, 6.46, 20.9], [-7.46, 0.01, 19.95], [-2.48, 4.34, 19.33], [-1.23, 2.17, 30.7], [-7.47, 4.33, 29.9], [-2.48, 4.33, 29.09], [-7.47, 4.33, 27.48], [-2.48, 4.33, 26.67], [-1.23, 2.17, 25.86], [-2.48, 0.01, 24.25], [-1.24, 2.18, 23.42], [-7.47, 4.33, 22.73], [-1.26, 2.22, 20.9], [-7.47, 4.34, 20.22], [-2.42, 0.01, 19.64], [-4.98, 4.33, 30.7], [-3.73, 2.17, 29.9], [-6.22, -2.16, 29.09], [-3.73, 2.17, 27.48], [-6.22, -2.16, 26.67], [-4.98, 4.33, 25.86], [-6.22, 2.17, 24.25], [-4.96, 4.33, 23.42], [-3.73, 2.17, 22.61], [-4.92, 4.33, 20.9], [-3.73, 2.16, 19.95], [-6.25, 2.22, 19.64], [-4.98, 0.01, 30.7], [-3.73, 6.49, 29.9], [-6.22, 2.17, 29.09], [-3.73, 6.49, 27.48], [-6.22, 2.17, 26.67], [-4.98, 0.01, 25.86], [-6.22, -2.16, 24.25], [-4.97, 0.01, 23.41], [-3.73, 6.48, 22.61], [-4.97, 0.01, 20.91], [-3.73, 6.51, 19.94], [-6.26, -2.21, 19.65]], "largest_force_eV_per_A": 0.051}, "run_times": ["structure search with the learned potential PET-MAD and D3 (102 atoms): 148 s on 16 vCPUs (AMD EPYC).", "r²SCAN+rVV10 relaxation of a slab in our DFT code, 5 runs (48 to 102 atoms): 26 to 1,251 s each on 16 vCPUs (AMD EPYC).", "r²SCAN+rVV10 single point of a slab in our DFT code, 2 runs (102 atoms): 345 to 426 s each on 60 vCPUs (Intel Xeon).", "r²SCAN+rVV10 single point of a slab in our DFT code, 3 runs (48 to 54 atoms): 45 to 49 s each on 16 vCPUs (AMD EPYC).", "r²SCAN+rVV10 single point of a slab in our DFT code, with no result as it stopped with an error, 4 runs: 384 to 791 s each on 16 vCPUs (AMD EPYC)."]}